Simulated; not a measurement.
{"formula": "SrYSb", "space_group": "I4/mmm", "property": "optical response and colour of a metal", "method": {"name": "r²SCAN+rVV10", "program": "dft", "known_error": "In our tests on 21 metals, its reflectance near 633 nm missed the measured one by 4 percentage points in the median, but by 19 to 28 in copper, TiN and AuAl₂, and in an earlier test by 38 in VN."}, "notes": ["The spectrum is that of independent particles, without local fields or spin–orbit coupling. The free electrons' damping isn't calculated, but taken as 0.1 eV. The transitions between bands are smeared by 0.1 eV, and their lifetimes, which would smooth peaks and dips, are left out.", "A reflectance is a flat surface's at normal incidence, and the colour is that of its mirror reflection in daylight. They and ε are means over polarisations. The film is free-standing and has that mean ε, and the sunlight is AM1.5G. The sphere is far smaller than the wavelength, and a value for a range is a mean over photon energy.", "These are the figures of the magnetic order that is given, and can change much with that order. The plasma energy and colour can be far off if the moments are false.", "The lowest plasmon is taken as the first energy at which ε₁ rises through zero with an ε₂ under 2, or under 5 if that zero is sharp. The strongest peak of energy loss can lie far higher. Over 8 eV ε₁ often grazes zero, so the plasmon can be many eV wide, and another zero could have counted. Its energy hasn't been tested against measurement.", "The remaining notes are on the crystal's structure and ground state.", "r²SCAN+rVV10 can give a metal moments that are too large, or that the real one lacks, and can choose the wrong order."], "caution": "The crystal's structure or ground state is in some doubt; see the notes after the results.", "structure": {"cell": {"a": 4.805, "c": 17.223}, "sites": [["Sr", "4e", 0, 0, 0.1748], ["Y", "4c", 0, 0.5, 0], ["Sb", "4e", 0, 0, 0.3724]], "relaxed_in": "r²SCAN+rVV10", "starting_structure": "a calculated one from the Alexandria database"}, "values": {"unscreened_plasma_energy_of_free_electrons_eV": 2.52, "least_unscreened_plasma_energy_over_polarisations_eV": 1.08, "polarisation_of_plasmon_and_onset": "across c", "lowest_plasmon_eV": 12.57, "interband_onset_eV": null, "reflectance_percent": {"450 nm": 39, "550 nm": 33, "633 nm": 25, "650 nm": 25}, "permittivity_at_633_nm": {"ε1": 7.1, "ε2": 3.8}, "interband_ε2": {"0.5 eV": 11, "0.75 eV": 9.0, "1 eV": 8.0, "1.25 eV": 6.7, "1.5 eV": 5.1, "2 eV": 3.5, "3 eV": 10, "5 eV": 7.4}, "colour_CIELAB": {"L*": 63, "a*": -6, "b*": -9, "C*": 11}, "sunlight_absorbed_by_an_opaque_piece_percent": 66, "daylight_through_a_10_nm_film_percent": 50, "width_of_hyperbolic_range_eV": 0.26, "absorption_of_a_small_sphere_in_water_um2_per_um3": {"400 to 700 nm": 11, "700 to 1350 nm": 9.4}, "mean_interband_ε2_from_800_to_2500_nm": 7.9}, "ground_state": {"method": "r²SCAN+rVV10", "program": "dft", "energy_above_hull_meV_per_atom": 29, "magnetic_order": "ferromagnetic", "kind_of_order_is_decided_in_this_method": false}, "notes_on_the_results": {"notes": ["The free electrons' plasma energy is 2.52 eV (3.0 across c and 1.1 along c). The plasmon is given for light polarised across c, where the crystal conducts best. That polarisation's ε₁ first rises through zero at 1.04 eV, but with an ε₂ of 7.9 that is too damped to count as a plasmon. The lowest zero that is sharp, or has little loss, is the plasmon at 12.57 eV.", "Up to 8 eV, the mean ε₂ of the transitions between bands has a local peak of 12 at 2.7 eV. For light polarised across c, the ε₂ of the transitions between bands is already over 1 at 0.3 eV, the lowest energy that is looked at, so no onset is given. A clear window, in which it stays under 1 just above the plasmon, is looked for only where the plasmon lies under 5 eV.", "At 633 nm, depending on the polarisation, it reflects 24% across c and 26% along c, a contrast of 3 points by the unrounded values.", "Between 0.5 and 5 eV, a small sphere of it in water absorbs with its most prominent peak at 1.28 eV, where its cross-section for each volume is 11 μm² per μm³ and ε is 1.2 + 6.1i for the polarisation that absorbs most. By 5 eV that cross-section has risen further, to 63. The sphere's plasmon needs ε₁ near −3.5 and a small ε₂.", "From 0.38 eV to 0.64 eV the crystal is hyperbolic: ε₁ is negative for one polarisation and positive for another, and in both larger in size than ε₂. The loss matters least at 0.50 eV, where ε is −25 + 19i across c and 13 + 10i along c. Its lower end is set by the positive ε₁, and just beyond it ε is 10 + 10i along c. Its upper end is set by the negative ε₁, and just beyond it ε is −12 + 12i across c.", "The remaining notes are on the crystal's structure and ground state.", "The magnetic order is undecided, since the lowest states are too close to rank with confidence."]}, "run_times": {"this_property": ["r²SCAN+rVV10 single point with independent-particle optics (6 atoms, 400 k-points, 200-point k-mesh for the optics, 112 bands, k·p interpolation between the k-points, spin-polarised): 92 s on 4 vCPUs (AMD EPYC)."]}}